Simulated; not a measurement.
{"formula": "Na5CoO4", "space_group": "Pbca", "property": "relaxed structure and formation energy", "method": {"name": "r²SCAN+U (U = 2.3 eV on Co)", "program": "dft", "known_error": "On oxides and halides with a U in our tests, it missed measured formation enthalpies by 0.03 eV per atom and volumes by 1% on average. Its competing phases and elements may have used any of our builds. Put on one zero, their energies agreed within 0.13 meV per atom in nine of ten, but about one magnetic run in fifty ended in another state."}, "notes": ["A learned potential took the relaxation's first steps, and DFT finished it. No distortion of lower symmetry was looked for, except any that an order of spins or orbitals brings, so the crystal may be unstable against one.", "The hull is built from a list of measured and predicted phases of these elements, in the same method. Most of those were relaxed by a learned potential and then loosely by DFT, which in a few left the potential's cell as it was.", "The energies of the metals with a U, and of O₂, F₂ and Cl₂, each have a shift that is fitted to measured formation enthalpies.", "A label such as Na1 counts that element's sites, in the structure's order.", "The formation energy is relative to bcc Na, Co's fitted energy and O₂'s fitted energy.", "In our tests on oxides, the gap in r²SCAN with a U missed measured ones by 0.5 eV on average, and was about as often too wide as too narrow.", "r²SCAN+U can choose the wrong magnetic order, or give one to a crystal that really has none."], "caution": "Some of these results are doubtful; see the notes after them.", "values": {"formation_energy_eV_per_atom": -1.472, "energy_above_hull_meV_per_atom": 1, "band_gap_eV": 1.74, "gap_is_direct": false, "least_direct_gap_eV": 1.79, "density_g_per_cm3": 2.92, "volume_Å3_per_atom": 13.53, "magnetic_order": "antiferromagnetic", "kind_of_order_is_decided_in_this_method": true, "net_moment_μB_per_formula_unit": 0.0, "dimensions_of_bonding": 3, "is_polar": false, "nearest_neighbours_Å": {"Co–O": 1.85, "Na–O": 2.23}, "neighbours": {"Na1": "6 O (4 at 2.34 to 2.43 and 2 at 2.74 to 2.97 Å) and 2 Co at 2.75 and 2.93 Å [NaO₆ octahedron, uneven bonds, angles 66 to 115°]", "Na2": "4 O (2 at 2.23, 1 at 2.30 and 1 at 2.59 Å) [NaO₄, with angles of 80 to 125°]", "Na3": "4 O (1 at 2.34, 1 at 2.46 and 2 at 2.48 Å) [NaO₄, with angles of 78 to 132°]", "Na4": "4 O (2 at 2.27, 1 at 2.33 and 1 at 2.41 Å) [NaO₄, with angles of 78 to 128°]", "Na5": "4 O (2 at 2.36, 1 at 2.38 and 1 at 2.42 Å) [NaO₄, with angles of 79 to 154°; 1 more O at 3.19 Å]", "Co": "4 O at 1.85 to 1.90 Å [CoO₄ tetrahedron, angles 103 to 114°]", "O1": "1 Co at 1.86 Å and 6 Na (5 at 2.23 to 2.46 and 1 at 2.97 Å)", "O2": "1 Co at 1.85 Å and 6 Na at 2.23 to 2.74 Å", "O3 and O4": "1 Co at 1.89 to 1.90 Å and 5 Na at 2.27 to 2.48 Å"}, "shortest_distances_of_other_pairs_Å": {"Na–Na": 2.8}, "lowest_mixture_of_other_formulas": [{"formula": "Na3CoO3", "space_group": "P-1", "share_of_atoms": 0.7, "formation_energy_eV_per_atom": -1.502, "structure_is_from": "the Materials Project"}, {"formula": "Na2O", "space_group": "Fm-3m", "share_of_atoms": 0.3, "formation_energy_eV_per_atom": -1.406, "structure_is_from": "the Materials Project"}], "energy_above_that_mixture_meV_per_atom": 1}, "measured": ["Measured at an unlisted temperature: a = 5.990 Å, b = 18.050 Å and c = 10.360 Å (Burow and Hoppe, Naturwissenschaften 67, 192, 1980; COD 1527203). The relaxed volume is 3.4% smaller. In the measured cell, the relaxed fractional coordinates put every atom within 0.05 Å of its measured place.", "Measured: volume 14.00 Å³/atom (diffraction)."], "structure": {"cell": {"a": 5.924, "b": 17.776, "c": 10.278}, "sites": [["Na", "8c", 0.0799, 0.1402, 0.1998], ["Na", "8c", 0.0765, 0.065, 0.9374], ["Na", "8c", 0.0833, 0.5017, 0.1603], ["Na", "8c", 0.1046, 0.6714, 0.8267], ["Na", "8c", 0.1034, 0.7478, 0.5785], ["Co", "8c", 0.1738, 0.1229, 0.4597], ["O", "8c", 0.1404, 0.6206, 0.0432], ["O", "8c", 0.1892, 0.5469, 0.3651], ["O", "8c", 0.2347, 0.7115, 0.3707], ["O", "8c", 0.2431, 0.6244, 0.6373]], "relaxed_in": "r²SCAN+U (U = 2.3 eV on Co)", "before_relaxation": {"source": "a measured one from the Crystallography Open Database", "space_group": "Pbca", "cell": {"a": 5.99, "b": 18.05, "c": 10.36}, "sites": [["Na", "8c", 0.0796, 0.1393, 0.1998], ["Na", "8c", 0.083, 0.0655, 0.9355], ["Na", "8c", 0.0879, 0.5013, 0.1591], ["Na", "8c", 0.1003, 0.6728, 0.8262], ["Na", "8c", 0.1016, 0.7483, 0.5791], ["Co", "8c", 0.1756, 0.1229, 0.4601], ["O", "8c", 0.1355, 0.6208, 0.0432], ["O", "8c", 0.1923, 0.5468, 0.3664], ["O", "8c", 0.2358, 0.7112, 0.372], ["O", "8c", 0.2388, 0.6251, 0.6369]]}}, "notes_on_the_results": {"notes": ["Through its 4 to 6 O, each Na shares faces with 0 to 3 Na and 0 to 1 Co, edges with 1 to 3 Na and 1 to 2 Co, and corners with 13 to 15 Na (Na–O–Na 76 to 170°) and 0 to 2 Co. Through its 4 O, Co shares a face with 1 Na, edges with 6 Na, and corners with 7 Na.", "Another structure of this formula, one from the Materials Project in space group Pmn2_1, lies 1 meV per atom above the crystal, which counts as a tie, and its volume is about 2% smaller.", "The relaxed crystal is itself among the listed phases, one from the Materials Project, and the Materials Project or the COD lists a sample in its space group.", "Occupations of the d shells' natural orbitals, out of 1 for each spin, with U = 2.3 eV on Co: Co, majority 1.00 × 2, 0.99 × 3 and minority 1.00, 0.34, 0.31, 0.22, 0.20.", "The electrons with a U may settle in several states, and this is the lowest that a search found in this cell.", "The band gap is indirect, from Γ to the zone-boundary point k = (0.5, 0, 0.5). The least direct gap lies at Γ. Here k is in the reciprocal axes of the conventional cell."]}, "run_times": {"relaxation_and_ground_state": ["The learned potential PET-OMat, first guess at the structure, which DFT may not use (80 atoms): 10 s on 4 vCPUs (AMD EPYC).", "r²SCAN+U single point, 38 runs (spin-polarised): from 21 s (80 atoms, 6 k-points, light settings) to 4.7 min (80 atoms, 40 k-points) on 16 vCPUs, summing to 33 min.", "r²SCAN+U single point (80 atoms, 6 k-points, light settings): 46 s on 4 vCPUs (Intel Xeon).", "r²SCAN+U search for the lowest filling of the orbitals, 2 runs (80 atoms, 4 k-points, spin-polarised, light settings): 2.0 to 23 min each on 16 vCPUs (Intel Xeon).", "r²SCAN+U relaxation (80 atoms, 12 k-points, spin-polarised, 6 steps): 2.1 min on 16 vCPUs (Intel Xeon).", "r²SCAN+U single point with band energies, 2 runs (80 atoms, 40 k-points, spin-polarised): 2.3 min (bands at 15 k-points) and 4.4 min (bands at 40 k-points) on 16 vCPUs (Intel Xeon).", "Together these used 18 vCPU-hours."]}}